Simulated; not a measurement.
{"formula": "Zr2TiSe6", "space_group": "C2/m", "property": "one free layer's structure and bands, and the energy to peel it off the crystal", "method": {"name": "r²SCAN+rVV10, with HSE06 for the gap that is marked so", "program": "dft", "known_error": "In our tests its exfoliation energies lay within the wide scatter of measurements for three crystals and 35% under the one measurement for a fourth, the gaps of 11 monolayers were on average a fifth narrower than tunnelling spectra give on a substrate (which itself narrows them), and the ionisation energies of three dichalcogenides were within 0.15 eV of the usual values on a substrate, so that with the narrow gaps their affinities came out 0.4 to 0.6 eV too large, while wide-gap BN's ionisation energy was 1.5 eV too small. Those tests were all without HSE06."}, "notes": ["Here k is in the reciprocal vectors of the layer's cell.", "The layer's values leave out spin–orbit coupling.", "The shortest contact between the crystal's layers is Se–Se.", "The layer was relaxed with about 14 Å of vacuum between its images, keeping its symmetry, and wasn't tested for distortions or unstable vibrations. Its cell is converged to about 0.3% by its stress, with any steps made between relaxations in fixed cells.", "The space group and the ground state are the bulk crystal's, as are the sizes of the errors in the later notes, though their warnings about the method hold for the layer too."], "caution": "Some of these results are doubtful; see the notes after them.", "values": {"exfoliation_energy_meV_per_Å2": 19.7, "exfoliation_energy_meV_per_atom": 78, "exfoliation_energy_from_a_better_stacking_meV_per_Å2": 19.9, "layer_band_gap_eV": 0.37, "layer_gap_is_direct": null, "layer_least_direct_gap_eV": 0.42, "layer_least_direct_gap_at": "Γ", "layer_band_gap_hse06_eV": 0.79, "layer_ionisation_energy_eV": 5.75, "layer_electron_affinity_eV": 5.38, "layer_magnetic_order": "none", "layer_thickness_between_outermost_nuclei_Å": 3.2, "layer_strain_when_freed_percent": 0.0, "layer_spacing_in_the_crystal_Å": 6.16, "shortest_contact_between_layers_Å": 3.67}, "structure": {"free_layer": {"layer_group_in_its_standard_setting": "c2/m11", "cell": {"a": 3.715, "b": 9.825, "gamma": 100.9}, "columns": ["element", "x", "y", "height_Å"], "atoms": [["Zr", 0.6647, 0.3295, -0.026], ["Zr", 0.3352, 0.6705, 0.026], ["Ti", 0.0, 0.0, 0.0], ["Se", 0.223, 0.4461, -1.598], ["Se", 0.8935, 0.787, -1.536], ["Se", 0.5503, 0.1006, -1.515], ["Se", 0.4497, 0.8994, 1.515], ["Se", 0.1065, 0.213, 1.536], ["Se", 0.777, 0.5539, 1.598]], "relaxed_in": "r²SCAN+rVV10"}, "bulk_crystal": {"cell": {"a": 13.891, "b": 3.715, "c": 8.901, "beta": 106.15}, "sites": [["Zr", "4i", 0.3341, 0, 0.6718], ["Ti", "2a", 0, 0, 0], ["Se", "4i", 0.0231, 0, 0.2966], ["Se", "4i", 0.3091, 0, 0.3594], ["Se", "4i", 0.3673, 0, 0.9812]], "relaxed_in": "r²SCAN+rVV10", "starting_structure": "a calculated one from the Alexandria database"}}, "ground_state": {"method": "r²SCAN+rVV10", "program": "dft", "energy_above_hull_meV_per_atom": 16, "magnetic_order": "none"}, "notes_on_the_results": {"notes": ["By an estimate from runs of rigid layers, the crystal would gain 0.2 meV/Å² by sliding its layers to another stacking.", "The layer's gap comes out indirect, with its valence top at Γ and its conduction bottom at k = (0, 0.5), but by under 0.1 eV, too little for the method to settle.", "In HSE06, by the DFT code, at the same positions and without spin–orbit coupling, the layer's gap is 0.79 eV, indirect by 0.10 eV. The crystal's gap in HSE06 is 0.64 eV.", "The remaining notes are on the crystal's structure and ground state.", "In r²SCAN+rVV10, a gap as narrow as this crystal's is often half the real one, or less."]}, "run_times": {"this_property": ["r²SCAN+rVV10 single point, 8 runs (9 atoms, 216 k-points): 10 to 15 s each on 16 vCPUs (AMD EPYC), summing to 95 s.", "r²SCAN+rVV10 single point, 2 runs (9 atoms, 36 k-points, cell with vacuum): 31 to 37 s each on 4 vCPUs (AMD EPYC).", "r²SCAN+rVV10 relaxation in a fixed cell, 3 runs (9 atoms, 36 k-points, cell with vacuum): from 11 s (4 steps) to 16 s (5 steps) on 16 vCPUs (AMD EPYC), summing to 39 s.", "r²SCAN+rVV10 single point with band energies, 2 runs (9 atoms, 36 k-points, cell with vacuum): 13 s (bands at 25 k-points) and 15 s (bands at 73 k-points) on 16 vCPUs (AMD EPYC).", "HSE06 single point with band energies (9 atoms, 20 k-points, bands at 4 k-points): 35 s on 32 vCPUs (AMD EPYC).", "HSE06 single point with band energies, 2 runs (9 atoms, 60 k-points): 27 s (bands at 2 k-points) and 34 s (bands at 5 k-points) on 16 vCPUs (AMD EPYC).", "HSE06 single point (9 atoms, 20 k-points): 2.1 min on 32 vCPUs (AMD EPYC).", "HSE06 single point (9 atoms, 60 k-points): 58 s on 16 vCPUs (AMD EPYC).", "Together these used 2.8 vCPU-hours."]}}